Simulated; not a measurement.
{"formula": "GaAlO3", "space_group": "C2/m", "property": "refractive index and optical absorption", "method": {"name": "r²SCAN by independent particles, moved to HSE06's gap, without excitons, local fields, phonons or spin–orbit coupling", "program": "dft", "known_error": "In our tests on 54 crystals with direct gaps over 1.2 eV, it missed the refractive index measured below the gap by 3% on average, while Abbe numbers were about a quarter too high, and absorption near the edge was often only half the measured."}, "notes": ["The remaining notes are on the crystal's structure and ground state.", "The gap in r²SCAN is typically 20 to 30% too narrow, by our tests."], "structure": {"cell": {"a": 12.003, "b": 2.954, "c": 5.724, "beta": 104.26}, "sites": [["Ga", "4i", 0.0915, 0, 0.2969], ["Al", "4i", 0.3399, 0, 0.1816], ["O", "4i", 0.1651, 0, 0.6174], ["O", "4i", 0.1751, 0, 0.0611], ["O", "4i", 0.4988, 0, 0.2409]], "relaxed_in": "r²SCAN", "starting_structure": "an ordered model of a disordered alloy, made by putting other elements into a structure from the Materials Project or the Crystallography Open Database and relaxing it with the learned potential PET-OMat"}, "values": {"refractive_index_at_long_wavelengths": 1.77, "electronic_permittivity": 3.13, "refractive_index_at_589_nm": 1.79, "refractive_index_at_589_nm_by_polarisation": {"perpendicular to the bc plane": 1.78, "along b": 1.78, "along c": 1.81}, "birefringence_at_long_wavelengths": 0.024, "birefringence_at_589_nm": 0.027, "abbe_number": 58, "onset_of_direct_absorption_at_1_per_μm_eV": 5.26, "onset_above_band_gap_eV": 0.12, "onset_of_direct_absorption_at_10_per_μm_eV": 6.15, "direct_absorption_at_589_nm_per_μm": 0, "efficiency_of_an_ideal_solar_cell_0.5_μm_thick_by_direct_absorption_percent": 0.0}, "ground_state": {"method": "r²SCAN", "program": "dft", "energy_above_hull_meV_per_atom": 2, "magnetic_order": "none"}, "notes_on_the_results": {"notes": ["Every transition is moved up by 1.13 eV, which makes the least direct gap 5.21 eV, as in HSE06. The band gap in HSE06 is 5.14 eV, and without phonons nothing is absorbed between the two.", "The transition across r²SCAN's least direct gap, at Γ, is allowed: its Kane energy 2|p|²/m is 2.69 eV, as a mean over polarisations.", "Some polarisation reaches 1 per μm at 5.21 eV, and at 5.89 eV all of them do, a spread of 0.68 eV. The first polarisation lies at 12° from c and the last along b, 90° apart.", "The onsets share the error of HSE06's gap. In our tests on crystals other than halides to which it gave 4 to 6 eV, HSE06 missed 14 measured band gaps by 0.4 eV on average, nearly always too narrow, and 28 edges of absorption by as much, either way."]}, "run_times": {"this_property": ["HSE06 single point with band energies (10 atoms, 80 k-points, bands at 3 k-points): 8 s on 16 vCPUs (AMD EPYC).", "r²SCAN single point with independent-particle optics, 2 runs (10 atoms, 160 k-points): 9 s (1 k-point for the optics, 16 empty bands) and 1.9 min (25 empty bands) on 4 vCPUs (AMD EPYC).", "Together these used 10 vCPU-minutes."]}}